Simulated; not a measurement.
{"formula": "KPbBr3", "space_group": "R3c", "property": "spin–orbit splittings at the band edges", "method": {"name": "r²SCAN with spin–orbit coupling", "program": "dft", "known_error": "In our tests on 11 semiconductors with no atom heavier than tellurium, r²SCAN's split-off energies were typically 5% under the measured ones (in Carrier and Wei, arXiv:cond-mat/0403409), while its gaps are usually too narrow, and its spin splittings have had only one test against measurement (Sakano et al., arXiv:1205.3005)."}, "notes": ["The bands, and so the gap, were made self-consistent with spin–orbit coupling, with no atom moved.", "Coordinates of k are in the reciprocal axes of the conventional cell.", "The remaining notes are on the crystal's structure and ground state.", "Without spin–orbit coupling, the gap in r²SCAN+rVV10 of a halide of Tl or Pb is typically about 10% too narrow.", "With spin–orbit coupling a gap in r²SCAN+rVV10 is usually too narrow, so it needn't be nearer the real one than the gap without."], "caution": "Some of these results are doubtful; see the notes after them.", "values": {"r²SCAN_gap_without_the_coupling_eV": 2.97, "r²SCAN_gap_with_the_coupling_eV": 1.83, "valence_top_at": "near k = (0.02, 0, 0.02)", "conduction_bottom_at": "near k = (0.04, 0.04, 0)", "valence_spin_splitting_meV": 14, "valence_spin_splitting_coefficient_α_eV_Å": 0.39, "conduction_spin_splitting_meV": 150, "conduction_spin_splitting_coefficient_α_eV_Å": 1.2}, "structure": {"cell": {"a": 8.018, "c": 20.075}, "sites": [["K", "6a", 0, 0, 0], ["Pb", "6a", 0, 0, 0.2128], ["Br", "18b", 0.0617, 0.3541, 0.2856]], "relaxed_in": "r²SCAN+rVV10", "starting_structure": "a calculated one from the Alexandria database"}, "ground_state": {"method": "r²SCAN+rVV10", "program": "dft", "energy_above_hull_meV_per_atom": 41, "magnetic_order": "none"}, "notes_on_the_results": {"notes": ["r²SCAN's gap with the coupling, 1.83 eV, is well under HSE06's, 3.27, which can make the spin splittings many times too large.", "Without the coupling, the conduction edge at Γ has three levels within 186 meV. With it, the second pair of levels there lies 1.40 eV higher than the first, and the third 1.54 eV higher. The closest fit to one threefold level has a split-off energy of 1.46 eV. That doesn't count as a value, since without the coupling another level lies 1.64 eV higher, and the coupling here may be strong enough to mingle the two.", "Without the coupling, the valence edge isn't a threefold level that lies clear of the other bands, so it gets no split-off energy.", "Spins at the valence edge: the band's two branches lie 14 meV apart. The edge lies 0.020 Å⁻¹ from Γ, where time reversal makes them meet, and 3.4 meV higher than the band there. Near Γ they part by 2αk, with a linear coefficient α of 0.39 eV Å across [0 0 1] and next to nothing along it. The spins circle round the point at right angles to k, in Rashba's pattern. Their component along any one axis makes up at most 50% of their squared length, with each direction of k weighted by its splitting squared. Rashba's pattern makes up 100% of the spins' squared length, with the same weights.", "Spins at the conduction edge: the band's two branches lie 152 meV apart. The edge lies 0.065 Å⁻¹ from Γ, where time reversal makes them meet, and 37 meV lower than the band there. Near Γ they part by 2αk, with a linear coefficient α of 1.22 eV Å across [0 0 1] and next to nothing along it. The spins circle round the point at right angles to k, in Rashba's pattern. Their component along any one axis makes up at most 50% of their squared length, with each direction of k weighted by its splitting squared. Rashba's pattern makes up 100% of the spins' squared length, with the same weights.", "The remaining notes are on the crystal's structure and ground state.", "Another structure of this formula, one built by analogy in space group Pnma, lies 38 meV per atom below the crystal."]}, "run_times": {"this_property": ["r²SCAN single point, 2 runs (10 atoms): 9 s (3×3×3 k-mesh) and 18 s (5×5×5 k-mesh) on 4 vCPUs (Intel Xeon).", "r²SCAN single point with band energies, 4 runs (10 atoms, 3×3×3 k-mesh): from 11 s (bands at 3 k-points) to 23 s (bands at 35 k-points) on 4 vCPUs (Intel Xeon), summing to 62 s.", "r²SCAN+SOC single point with band energies (10 atoms, 3×3×3 k-mesh, with a search for the band edges over many further k-points): 43 s on 16 vCPUs (Intel Xeon).", "Together these used 17 vCPU-minutes."]}}